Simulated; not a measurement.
{"formula": "Sc2Zn2Ga3", "space_group": "Cmcm", "property": "orbital make-up of the electronic states", "method": {"name": "r²SCAN, with Löwdin's projections of the states", "program": "our DFT code", "known_error": "In our tests on 61 crystals, our DFT code and VASP agreed within 0.05 eV on a centre and 1 point on a share nine times in ten, but another choice of orbitals often changes a share by 10 to 60% of itself, and typically moves a centre by 0.1 eV, or by 0.3 for an early metal's d and 0.7 for a metal's p."}, "notes": ["Our DFT code projects the states on free atoms' orbitals, made orthogonal by Löwdin's method, and our own script averages over energy, so counts and shares are approximate.", "A shell's centre is the mean energy of the middle 80% of its filled states, over all its element's atoms, and its marks are the means around their 10% and 90% points. Its count includes its share of the bonds, so a formally empty shell has one too.", "In our tests against measurement (in arXiv:1505.05245 and arXiv:2007.11150), r²SCAN put the d states of Zn and Cd 1.6 to 3.2 eV too high.", "Energies are from the Fermi level, and states are counted down to −17 eV. A shell may have gaps between its marks, so its centre is a mean and needn't be a level. Weight in a distant band can pull a mark far out, and the centre too.", "Densities of states are of both spins, and are converged to about 5%, except beside narrow peaks and in dips. Those at the Fermi level are averaged over about 0.1 eV, so beside a steep edge they take in its tail.", "The rest of the states lies in shells that aren't named, such as most elements' outer s, or in no orbital, as between the atoms. Most metals' empty p shells aren't projected on, so their neighbours' counts and shares take in part of that weight.", "The d shell of Sc is wide enough to take in part of the neighbours' states, so its weight in the filled states and at the Fermi level can be too high."], "structure": {"cell": {"a": 4.063, "b": 17.908, "c": 6.722}, "sites": [["Sc", "4c", 0, 0.0486, 0.25], ["Sc", "4c", 0, 0.8454, 0.25], ["Zn", "8f", 0, 0.3125, 0.5589], ["Ga", "4c", 0, 0.2257, 0.25], ["Ga", "8f", 0, 0.4391, 0.0696]], "relaxed_in": "r²SCAN", "starting_structure": "a calculated one from the Alexandria database"}, "values": {"filled_shells": {"Sc 3d": {"electrons_per_atom": 1.9, "centre_eV": -1.73, "lower_mark_eV": -6.0, "upper_mark_eV": -0.3}, "Zn 3d": {"electrons_per_atom": 9.9, "centre_eV": -7.86, "lower_mark_eV": -8.3, "upper_mark_eV": -7.5}, "Ga 4s": {"electrons_per_atom": 1.2, "centre_eV": -7.08, "lower_mark_eV": -9.6, "upper_mark_eV": -2.9}, "Ga 4p": {"electrons_per_atom": 2.9, "centre_eV": -2.96, "lower_mark_eV": -7.4, "upper_mark_eV": -0.8}}, "states_at_the_fermi_level_per_eV_per_atom": 0.31, "mean_states_per_eV_per_atom_in_ranges_from_the_fermi_level": {"−1.5 to 0 eV": 0.5, "−0.3 to 0 eV": 0.28, "0 to 0.3 eV": 0.29, "0 to 1.5 eV": 0.46}, "shares_at_the_fermi_level_percent": {"Sc 3d": 65, "Ga 4p": 25, "Ga 4s": 2, "Zn 3d": 1, "the rest": 7}, "states_at_the_fermi_level_per_eV_per_atom_of_its_element": {"Sc 3d": 0.71, "Zn 3d": 0.009, "Ga 4s": 0.014, "Ga 4p": 0.18}}, "ground_state": {"method": "r²SCAN", "program": "our DFT code", "energy_above_hull_meV_per_atom": 39, "magnetic_order": "none"}, "notes_on_the_results": {"notes": ["Within 1.5 eV of the Fermi level the density of states, per eV and atom and averaged over about 0.1 eV, is highest (0.86) at +1.30 eV. Within 1.5 eV of the Fermi level it is lowest (0.22) at +0.30 eV."]}, "run_times": {"this_property": ["Our DFT code, r²SCAN single point with density of states (14 atoms, 486 k-points, 2,890-point k-mesh for the density of states): 80 s on 16 vCPUs (AMD EPYC)."]}}